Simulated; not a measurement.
{"formula": "Li2ZnGeO4", "space_group": "Pmn2_1", "property": "Seebeck coefficient against doping and temperature", "of": {"carriers": "holes"}, "method": {"name": "Boltzmann equation at a constant relaxation time, on r²SCAN's bands with spin–orbit coupling", "program": "The DFT code and BoltzTraP2 26.3.1", "known_error": "In our only tests with gaps over 1 eV in r²SCAN, on three oxides and TiCoSb, whose gaps reach 2.2 eV, it fell short of all 14 measured coefficients, typically by a third."}, "notes": ["BoltzTraP2 interpolated the bands from 112 k-points that symmetry leaves distinct, and misses further points near the edges by about 1 meV.", "Each mass is that of one parabolic band with as many holes and the same conductivity or Seebeck coefficient.", "The values without an axis are for grains of all orientations side by side.", "While one sign of carrier conducts, the coefficient depends on how the relaxation time changes with energy, and not on its length. The second set of values has scattering in proportion to the density of states, which in doped crystals missed measurements by more, nearly always falling short, and sometimes had the wrong sign.", "Doping only moves the Fermi level in the static crystal's bands, which is crude at 10²¹ per cm³. Phonon drag and polarons are left out, and whether the crystal can be so doped or so heated isn't calculated.", "The remaining notes are on the crystal's structure and ground state.", "The gap in r²SCAN is typically 20 to 30% too narrow, by our tests."], "caution": "Some of these results are doubtful; see the notes after them.", "values": {"net_doping_per_cm3": [1e+18, 1e+19, 1e+20, 1e+21], "seebeck_coefficient_microvolt_per_K": {"300 K": [760, 562, 366, 184], "600 K": [852, 653, 455, 260], "900 K": [897, 698, 500, 303]}, "seebeck_coefficient_with_scattering_by_density_of_states_microvolt_per_K": {"300 K": [666, 468, 275, 110], "600 K": [781, 582, 385, 194], "900 K": [845, 646, 448, 253]}, "seebeck_coefficient_by_axis_microvolt_per_K": {"a": {"300 K": [764, 566, 371, 193], "600 K": [862, 664, 466, 272], "900 K": [909, 711, 512, 315]}, "b": {"300 K": [767, 569, 372, 183], "600 K": [848, 650, 452, 256], "900 K": [888, 690, 491, 294]}, "c": {"300 K": [751, 553, 357, 175], "600 K": [842, 644, 446, 251], "900 K": [888, 690, 491, 294]}}, "conductivity_over_relaxation_time_1e18_per_ohm_m_s": {"300 K": [0.006, 0.06, 0.59, 5.4], "600 K": [0.0038, 0.038, 0.38, 3.6], "900 K": [0.0027, 0.027, 0.27, 2.6]}, "conductivity_over_relaxation_time_by_axis_1e18_per_ohm_m_s": {"a": {"300 K": [0.0066, 0.066, 0.65, 5.9], "600 K": [0.0045, 0.045, 0.45, 4.3], "900 K": [0.0033, 0.033, 0.33, 3.2]}, "b": {"300 K": [0.0044, 0.044, 0.44, 4.1], "600 K": [0.0028, 0.028, 0.28, 2.6], "900 K": [0.0019, 0.019, 0.19, 1.8]}, "c": {"300 K": [0.007, 0.07, 0.69, 6.1], "600 K": [0.0041, 0.041, 0.41, 3.8], "900 K": [0.0028, 0.028, 0.28, 2.7]}}, "fermi_level_below_the_valence_band_top_eV": {"300 K": [-0.16, -0.1, -0.04, 0.03], "600 K": [-0.4, -0.28, -0.16, -0.03], "900 K": [-0.65, -0.48, -0.3, -0.11]}, "conductivity_mass_in_electron_masses": {"300 K": [4.7, 4.7, 4.8, 5.2], "600 K": [7.4, 7.4, 7.4, 7.9], "900 K": [11, 11, 11, 11]}, "seebeck_mass_in_electron_masses": {"300 K": [7.9, 7.9, 7.9, 8.3], "600 K": [8.0, 8.0, 8.0, 8.0], "900 K": [7.6, 7.6, 7.6, 7.5]}, "highest_power_factor_over_relaxation_time_1e10_W_per_m_K2_s": {"300 K": 18, "600 K": 24, "900 K": 24}, "doping_at_that_power_factor_per_cm3": {"300 K": 1e+21, "600 K": 1e+21, "900 K": 1e+21}, "seebeck_coefficient_at_that_power_factor_microvolt_per_K": {"300 K": 184, "600 K": 260, "900 K": 303}, "gap_of_these_bands_eV": 3.83}, "structure": {"cell": {"a": 6.229, "b": 5.466, "c": 5.024}, "sites": [["Li", "4b", 0.2491, 0.1663, 0], ["Zn", "2a", 0, 0.3329, 0.4984], ["Ge", "2a", 0, 0.6701, 0.9941], ["O", "2a", 0, 0.3643, 0.1062], ["O", "2a", 0, 0.6699, 0.6437], ["O", "4b", 0.2307, 0.8248, 0.1091]], "relaxed_in": "r²SCAN", "starting_structure": "a calculated one from the Materials Cloud three-dimensional crystals database, as copied in the data set Massive Atomic Diversity"}, "ground_state": {"method": "r²SCAN", "program": "dft", "energy_above_hull_meV_per_atom": 0, "magnetic_order": "none"}, "notes_on_the_results": {"notes": ["The bands have a gap of 3.83 eV, against a gap of 3.83 eV without spin–orbit coupling.", "Within 0.3 eV of their top, the valence bands have maxima at Γ (one valley, shared by 2 bands), at a point near k = (0, 0, 0.24) (2 valleys, in one spin–orbit branch, 0.12 eV lower), at a point near k = (0, 0.31, 0) (2 valleys, 0.13 eV lower), at Γ (one valley, 0.14 eV lower) and further off at other points. Here k is in the reciprocal axes of the conventional cell. Valleys with a barrier of under 15 meV between them count as one. Where the coupling parts the spins, a valley that is named for a point may lie beside it.", "The highest power factor is sought among the dopings of 10¹⁷ to 10²¹ per cm³ that give the coefficient the carriers' own sign, and leave the Fermi level within 0.5 eV of the gap. At 300, 600 and 900 K it is still rising at one of those limits."]}, "run_times": {"this_property": ["r²SCAN+SOC single point with band energies, 3 runs (16 atoms, 54 k-points): from 13 s (bands at 25 k-points) to 22 s (bands at 53 k-points) on 16 vCPUs (AMD EPYC), summing to 51 s.", "BoltzTraP2, band interpolation and Boltzmann transport (16 atoms, 24 bands, 112 irreducible k-points): 8 s on 4 vCPUs (AMD EPYC).", "BoltzTraP2, band interpolation and search for valleys (16 atoms, 24 bands, 112 irreducible k-points): 4 s on 4 vCPUs (AMD EPYC).", "Together these used 14 vCPU-minutes."]}}